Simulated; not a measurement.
{"material": "amorphous SiO₂/largely crystalline HfO₂ with an oxide layer of 50% Ca and 50% Sn", "family": "dipole layers between amorphous silica and largely crystalline hafnia", "design": {"dopant": "Sn", "codopant": "Ca", "share": 50}, "added_cations_1e14_per_cm2": {"Ca": 3.63, "Sn": 3.63}, "method": "Learned potentials made this structure. NEP89 quenched the two films, and PET-MAD relaxed them, and then, with every mass set to 25 u, melted the middle of the stack at 5000 K, held it at 3200 K for 4.5 ps, cooled it to 1400 K in 9 ps and then to 100 K, and relaxed it. r²SCAN at 500 eV (PAW, Γ point, dipole correction) then relaxed it for up to 12 steps, towards 0.12 eV/Å. Atoms tagged 0 stayed where the potentials put them, and those tagged 2 moved as one body. The undoped stacks' and crystalline oxides' values were calculated beforehand in the DFT code, with the same PAW files. A threshold shift is the vacuum step of a blank, which is the same stack with a layer of HfO₂, less this stack's.", "check_against_measurements": "This method missed its check: for six elements, differences between mean shifts were 0.32 V off, where 0.25 was allowed and predicting no change gives 0.44. That supports a large change's direction, and not its size. The other quantities are unchecked. No measured shift was compared for Ca. No measured shift was compared for Sn.", "limits": "There is no silicon channel, gate metal or fixed charge, and the layer was put at the interface by hand. The potentials have no explicit long-range electrostatics. PET-MAD's energies favour large dipoles more than r²SCAN's do, so it probably exaggerates differences between layers. The slab's free faces can set its gap. The melt's height is fixed by an assumed volume for each oxide, which the added thickness mostly repeats.", "note": "This is one small glass. Its step scatters from glass to glass by 0.6 to 1.2 V, depending on the layer, so only the mean of many is a prediction. A state's shares are as the DFT code divides it among the atoms, and another division would give other shares.", "zero_of_the_shifts": "The blank only adds HfO₂ to HfO₂, which should shift nothing, yet its vacuum step lies 0.26 ± 0.05 V from that of the stack with no layer, for an unknown cause. So the zero of these shifts is unsure by about that much, and those from the blank were mostly more negative than the measured ones.", "threshold_shift_of_all_cells_V": {"mean": -0.522, "standard_error": 0.074, "cells": 123, "mean_from_the_stack_with_no_layer": -0.273}, "r2SCAN": {"vacuum_step_hafnia_less_silica_eV": -1.866, "slab_gap_eV": 2.794, "highest_filled_state_shares": {"Si": 0.03, "O": 0.94, "Hf": 0.0, "Ca": 0.02, "Sn": 0.0}, "lowest_empty_state_shares": {"Si": 0.01, "O": 0.61, "Hf": 0.07, "Ca": 0.02, "Sn": 0.29}, "threshold_shift_V": 0.322, "largest_force_left_eV_per_angstrom": 0.125, "dopants": {"Ca": {"effective_coordination_number": 4.09, "oxygen_bond_angstrom": 2.305, "share_of_its_oxygens_on_Si": 0.64, "share_of_its_oxygens_on_Hf": 0.21}, "Sn": {"effective_coordination_number": 4.31, "oxygen_bond_angstrom": 1.993, "share_of_its_oxygens_on_Si": 0.19, "share_of_its_oxygens_on_Hf": 0.69}}, "Si_O_Si_bridges": 44, "oxygens_on_one_Si": 8, "O_O_bonds": 0}, "structure_from_the_learned_potentials": {"cell_angstrom": [10.5, 10.5, 29.0], "elements": "Si O Si Si Si O O O O Si O O Si O O O O O Si O O Si O O Si Si O Si O Si O O O O Si O O Si O Si O O O Si Si O Si Si Si O Si O O O Si O O O O O O O O Si O O O O O Si O O Hf O Hf O O O O O O Hf O O O Hf Hf O Hf O O Hf Hf Hf O O Hf O Hf O O Hf Hf Hf O Hf O O O Hf O O Hf Hf Hf O O O O O O Hf O O Hf O O O O O O O O O O Hf O O Hf Hf O O O O Ca O Ca O Ca O Ca O Sn O O Sn O O O O O Sn Sn O", "tags": "00001001110001000001110011011001110110111000011011000011100110111100100022121212221221212222211121112112212222112212212112211122222111111211111111111111111111111111", "positions_angstrom": [[8.664, 9.329, 6.297], [10.185, 8.838, 6.236], [7.684, 6.596, 6.15], [7.259, 2.282, 8.576], [5.491, 8.065, 13.117], [2.057, 10.131, 6.218], [5.978, 1.662, 7.783], [1.713, 3.561, 12.444], [2.399, 6.182, 11.527], [2.685, 2.299, 9.169], [9.453, 3.037, 5.304], [3.985, 9.291, 7.694], [4.941, 5.082, 6.324], [10.006, 10.055, 9.816], [10.035, 4.465, 7.553], [1.264, 8.725, 8.282], [8.048, 9.364, 7.817], [1.68, 3.224, 8.35], [7.469, 8.053, 8.617], [2.176, 1.753, 10.604], [3.586, 7.323, 9.52], [2.102, 0.436, 11.626], [6.226, 5.941, 5.807], [8.746, 0.332, 5.687], [5.149, 4.307, 9.243], [3.832, 6.511, 10.904], [8.416, 2.32, 7.461], [8.478, 10.342, 10.31], [4.047, 3.132, 9.458], [5.539, 1.998, 6.237], [4.389, 0.881, 5.966], [10.449, 5.517, 12.26], [0.361, 7.564, 10.529], [7.807, 1.116, 9.551], [3.386, 0.126, 7.008], [0.154, 1.658, 16.312], [0.529, 4.578, 10.042], [2.026, 5.938, 6.171], [5.848, 9.574, 12.577], [5.058, 0.016, 11.504], [6.668, 3.672, 9.226], [6.88, 1.986, 5.314], [7.811, 8.13, 5.549], [4.512, 8.522, 8.995], [0.859, 4.606, 8.467], [8.516, 0.504, 11.832], [8.714, 1.949, 12.59], [1.22, 8.806, 6.661], [0.42, 4.082, 11.626], [4.765, 5.162, 10.586], [9.922, 4.499, 5.924], [8.8, 5.603, 5.528], [1.813, 5.718, 7.772], [5.887, 7.891, 8.476], [0.9, 6.817, 11.916], [9.717, 2.953, 11.767], [5.591, 1.485, 11.277], [4.932, 5.23, 7.927], [3.539, 5.602, 5.705], [1.902, 9.653, 10.667], [1.176, 0.569, 12.91], [0.9, 5.006, 5.407], [4.795, 9.637, 10.143], [0.722, 8.966, 9.803], [7.781, 8.802, 10.108], [4.772, 7.335, 11.864], [4.967, 3.49, 6.013], [1.839, 7.519, 5.918], [3.599, 0.341, 12.254], [8.409, 1.913, 5.89], [7.998, 6.759, 7.765], [3.024, 1.074, 8.251], [6.218, 5.277, 22.171], [7.33, 3.527, 21.88], [7.159, 1.726, 18.284], [10.051, 0.025, 21.683], [2.676, 2.091, 16.054], [7.66, 1.778, 23.694], [8.6, 7.098, 17.684], [4.851, 1.774, 23.646], [10.05, 3.52, 21.678], [3.554, 0.024, 23.269], [3.447, 8.716, 19.893], [2.082, 0.024, 21.877], [7.331, 0.029, 21.881], [2.089, 8.898, 18.334], [0.966, 1.774, 22.159], [6.004, 5.184, 19.97], [0.968, 8.774, 22.162], [2.409, 8.775, 23.692], [2.409, 1.777, 23.685], [8.806, 3.524, 23.267], [0.968, 5.273, 22.16], [9.761, 3.512, 19.564], [8.553, 1.65, 19.788], [5.999, 8.762, 19.987], [6.219, 8.778, 22.169], [6.139, 6.926, 18.178], [9.933, 7.074, 19.481], [8.746, 5.395, 19.61], [4.802, 0.027, 21.686], [4.681, 7.054, 19.548], [1.921, 5.176, 18.276], [8.805, 0.027, 23.269], [7.662, 5.275, 23.696], [1.552, 1.726, 17.791], [10.103, 1.775, 23.639], [4.852, 5.276, 23.645], [2.08, 7.024, 21.878], [6.215, 1.778, 22.17], [8.426, 0.069, 17.785], [1.006, 7.037, 18.123], [3.554, 7.023, 23.27], [3.552, 3.524, 23.269], [9.821, 10.492, 19.55], [10.049, 7.023, 21.678], [4.852, 8.774, 23.642], [3.069, 3.158, 18.489], [2.409, 5.274, 23.691], [3.011, 0.404, 18.612], [5.685, 1.854, 19.942], [8.808, 7.025, 23.27], [7.662, 8.781, 23.696], [0.635, 1.783, 19.884], [4.654, 3.695, 19.612], [3.452, 5.424, 19.602], [4.801, 7.025, 21.686], [10.104, 5.272, 23.635], [4.801, 3.525, 21.687], [2.081, 3.526, 21.874], [10.104, 8.77, 23.638], [8.7, 8.761, 19.649], [0.71, 8.79, 20.048], [5.626, 3.495, 17.734], [5.902, 0.01, 18.135], [7.192, 8.753, 18.198], [0.692, 5.246, 20.056], [7.33, 7.028, 21.886], [4.607, 10.418, 19.634], [7.454, 5.379, 18.015], [3.722, 7.535, 17.757], [9.508, 9.311, 15.257], [2.656, 9.323, 16.342], [2.922, 5.077, 16.542], [1.088, 2.362, 14.28], [5.079, 3.42, 14.713], [4.15, 2.935, 12.041], [8.22, 3.464, 18.168], [1.221, 9.342, 14.458], [4.225, 8.187, 14.197], [8.222, 7.423, 15.147], [0.611, 10.326, 18.02], [9.078, 0.601, 15.804], [6.406, 8.687, 16.278], [6.716, 7.27, 13.687], [4.437, 8.44, 16.096], [7.576, 5.02, 15.936], [0.931, 7.74, 13.177], [7.38, 2.847, 13.043], [7.413, 1.802, 16.117], [0.567, 3.671, 18.007], [4.021, 3.468, 16.406], [7.061, 3.402, 14.91], [9.355, 1.683, 14.067]]}, "structure_after_r2SCAN": {"cell_angstrom": [10.5, 10.5, 29.0], "elements": "Si O Si Si Si O O O O Si O O Si O O O O O Si O O Si O O Si Si O Si O Si O O O O Si O O Si O Si O O O Si Si O Si Si Si O Si O O O Si O O O O O O O O Si O O O O O Si O O Hf O Hf O O O O O O Hf O O O Hf Hf O Hf O O Hf Hf Hf O O Hf O Hf O O Hf Hf Hf O Hf O O O Hf O O Hf Hf Hf O O O O O O Hf O O Hf O O O O O O O O O O Hf O O Hf Hf O O O O Ca O Ca O Ca O Ca O Sn O O Sn O O O O O Sn Sn O", "tags": "00001001110001000001110011011001110110111000011011000011100110111100100022121212221221212222211121112112212222112212212112211122222111111211111111111111111111111111", "positions_angstrom": [[8.664, 9.329, 6.297], [10.185, 8.838, 6.236], [7.684, 6.596, 6.15], [7.259, 2.282, 8.576], [5.852, 7.983, 12.886], [2.057, 10.131, 6.218], [5.978, 1.662, 7.783], [1.909, 3.683, 12.318], [2.51, 6.456, 11.733], [2.721, 2.312, 9.149], [9.453, 3.037, 5.304], [3.985, 9.291, 7.694], [4.941, 5.082, 6.324], [10.005, 10.041, 9.741], [10.035, 4.465, 7.553], [1.264, 8.725, 8.282], [8.048, 9.364, 7.817], [1.68, 3.224, 8.35], [7.469, 8.053, 8.617], [2.278, 1.769, 10.603], [3.565, 7.326, 9.517], [2.151, 0.467, 11.596], [6.226, 5.941, 5.807], [8.746, 0.332, 5.687], [5.151, 4.307, 9.227], [3.893, 6.561, 10.909], [8.416, 2.32, 7.461], [8.497, 10.329, 10.271], [4.102, 3.101, 9.376], [5.539, 1.998, 6.237], [4.389, 0.881, 5.966], [10.544, 5.504, 12.289], [0.385, 7.592, 10.58], [7.789, 1.113, 9.559], [3.386, 0.126, 7.008], [0.332, 1.76, 16.072], [0.654, 4.753, 10.034], [2.026, 5.938, 6.171], [5.961, 9.579, 12.514], [5.048, -0.018, 11.511], [6.678, 3.68, 9.234], [6.88, 1.986, 5.314], [7.811, 8.13, 5.549], [4.512, 8.522, 8.995], [0.859, 4.606, 8.467], [8.65, 0.529, 11.776], [8.85, 2.049, 12.346], [1.22, 8.806, 6.661], [0.572, 4.142, 11.549], [4.659, 5.109, 10.58], [9.922, 4.499, 5.924], [8.8, 5.603, 5.528], [1.813, 5.718, 7.772], [5.887, 7.891, 8.476], [0.912, 6.876, 11.975], [9.941, 2.949, 11.531], [5.519, 1.468, 11.303], [4.932, 5.23, 7.927], [3.539, 5.602, 5.705], [1.878, 9.677, 10.669], [1.193, 0.702, 12.845], [0.9, 5.006, 5.407], [4.779, 9.645, 10.131], [0.726, 8.972, 9.79], [7.794, 8.793, 10.109], [5.102, 7.305, 11.612], [4.967, 3.49, 6.013], [1.839, 7.519, 5.918], [3.587, 0.148, 12.3], [8.409, 1.913, 5.89], [7.998, 6.759, 7.765], [3.024, 1.074, 8.251], [6.494, 5.354, 21.776], [7.606, 3.604, 21.486], [7.414, 1.822, 17.951], [10.327, 0.102, 21.288], [2.922, 2.149, 15.696], [7.936, 1.855, 23.3], [8.931, 7.177, 17.251], [5.127, 1.851, 23.252], [10.326, 3.597, 21.284], [3.83, 0.101, 22.875], [3.754, 8.778, 19.5], [2.358, 0.1, 21.483], [7.607, 0.106, 21.486], [2.391, 8.958, 17.976], [1.242, 1.851, 21.765], [6.272, 5.278, 19.599], [1.244, 8.851, 21.768], [2.685, 8.852, 23.298], [2.685, 1.854, 23.291], [9.082, 3.601, 22.873], [1.244, 5.35, 21.766], [10.037, 3.606, 19.163], [8.848, 1.734, 19.421], [6.299, 8.816, 19.579], [6.495, 8.855, 21.774], [6.443, 6.978, 17.745], [10.218, 7.149, 19.074], [9.032, 5.484, 19.184], [5.078, 0.104, 21.292], [5.003, 7.11, 19.155], [2.217, 5.276, 17.883], [9.081, 0.104, 22.875], [7.938, 5.352, 23.302], [1.828, 1.793, 17.46], [10.379, 1.852, 23.244], [5.128, 5.353, 23.251], [2.356, 7.101, 21.484], [6.491, 1.854, 21.775], [8.699, 0.155, 17.448], [1.29, 7.122, 17.72], [3.83, 7.1, 22.876], [3.828, 3.601, 22.875], [10.102, 10.56, 19.159], [10.325, 7.1, 21.284], [5.128, 8.851, 23.248], [3.346, 3.23, 18.12], [2.685, 5.351, 23.297], [3.291, 0.48, 18.263], [5.964, 1.936, 19.568], [9.084, 7.102, 22.876], [7.938, 8.858, 23.302], [0.928, 1.857, 19.487], [4.933, 3.793, 19.232], [3.736, 5.501, 19.22], [5.077, 7.102, 21.291], [10.38, 5.349, 23.241], [5.077, 3.602, 21.292], [2.357, 3.603, 21.48], [10.38, 8.847, 23.244], [8.995, 8.825, 19.249], [1.008, 8.861, 19.661], [5.891, 3.586, 17.357], [6.191, 0.087, 17.768], [7.496, 8.814, 17.764], [0.979, 5.338, 19.663], [7.606, 7.105, 21.491], [4.901, 10.487, 19.247], [7.79, 5.476, 17.533], [3.987, 7.527, 17.392], [9.784, 9.478, 14.944], [3.01, 9.394, 15.988], [3.182, 5.116, 16.135], [1.213, 2.551, 14.138], [5.346, 3.482, 14.372], [4.324, 3.076, 12.066], [8.494, 3.543, 17.789], [1.476, 9.454, 14.279], [4.626, 7.791, 13.998], [8.977, 7.432, 14.447], [0.91, 10.369, 17.634], [9.265, 0.714, 15.511], [6.692, 8.841, 15.89], [7.216, 7.313, 13.265], [4.764, 8.46, 15.788], [7.927, 5.035, 15.505], [0.653, 7.74, 13.276], [7.52, 2.996, 12.622], [7.556, 1.842, 15.804], [0.857, 3.778, 17.626], [4.283, 3.515, 16.049], [7.347, 3.418, 14.542], [9.396, 2.008, 13.902]]}, "run_times": ["melt and quench of 2 cells with the learned potential PET-MAD, 64 runs (164 atoms): 2,916 to 5,098 s each on 4 vCPUs (AMD EPYC, Intel Xeon).", "r²SCAN relaxation, 128 runs (164 atoms): 119 to 1,020 s each on 16 vCPUs (AMD EPYC, Intel Xeon).", "HSE06 single point, 2 runs (164 atoms): 821 to 843 s each on 16 vCPUs (Intel Xeon)."]}